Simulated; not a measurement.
{"formula": "HfTi2Al", "space_group": "Cmcm", "property": "magnetic moments under pressure", "method": {"name": "r²SCAN, from cells of slightly less and more volume with the shape and atoms relaxed, at 0 K", "program": "dft", "known_error": "In our tests of r²SCAN on three strongly magnetic metals, the net moment's fall with pressure was within 12% of the measured one in two of them, but three times too small in YFe₂, and in 29 crystals whose d ln m/d ln V was 1 or more, another meta-GGA found no magnetic order in half, and typically differed by a factor of two in the rest."}, "notes": ["The values leave out spin–orbit coupling."], "caution": "The crystal's structure or ground state is in some doubt; see the notes after the results.", "values": {"log_moment_slope_with_log_volume": 9.69, "hydrostatic_bulk_modulus_GPa": 109}, "structure": {"cell": {"a": 5.909, "b": 10.211, "c": 4.744}, "sites": [["Hf", "4c", 0, 0.166, 0.25], ["Ti", "8g", 0.2345, 0.4191, 0.25], ["Al", "4c", 0, 0.6664, 0.25]], "relaxed_in": "r²SCAN", "starting_structure": "a calculated one from the Open Quantum Materials Database"}, "ground_state": {"method": "r²SCAN", "program": "dft", "energy_above_hull_meV_per_atom": 14, "magnetic_order": "antiferromagnetic", "kind_of_order_is_decided_in_this_method": false}, "notes_on_the_results": {"notes": ["With 2% less and more volume (steps of 0.02 in ln V), and the shape and atoms relaxed, in the same magnetic order, the pressure changes by +2.27 and −2.10 GPa, which is a bulk modulus of 109 GPa. Each 1% of volume changes a by 0.23%, b by 0.46% and c by 0.31%.", "The integral of the spin density's size, which is 0.26 μB per atom, changes by −20.04% when squeezed and by +18.74% when stretched, so d ln m/d ln V is 9.69.", "The remaining notes are on the crystal's structure and ground state.", "The magnetic order is undecided, since the lowest states are too close to rank with confidence. Only some starts reach its moments, and DFT often gives such a metal moments that the real one lacks, so this one's may not be real."]}, "run_times": {"this_property": ["r²SCAN relaxation in a fixed cell, 8 runs (8 atoms, 672 k-points, spin-polarised): from 30 s (1 step) to 66 s (3 steps) on 16 vCPUs, summing to 6.5 min."]}}